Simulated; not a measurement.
{"formula": "MoFeAl2", "space_group": "P4/mmm", "property": "magnetocrystalline anisotropy and orbital moments", "method": {"name": "r²SCAN with spin–orbit coupling, in the projected form, by second variation, summed by tetrahedra", "program": "dft", "known_error": "On 20 ferromagnetic metals in our tests, given their measured structures and orders, it had the measured easy direction for 16 and the anisotropy constant within a factor of two for 10, but another order can reverse its sign. r²SCAN has no unique form for spins that can tilt. On 60 random magnets with small cells, in the DFT code but with smearing, older PAW data and coarser k-meshes, the spin–orbit part in its multicollinear form, which we trust less, differed from the projected form's by a median of 21%, and had the other sign for 6. In the projected form, second variation came within 10% of self-consistent runs for 56 of the 58 of those that had both."}, "notes": ["In the calculated order, spins are opposed in all of the Fe–Fe pairs at 2.73 Å and in none at 3.85 Å. The real crystal's pattern can be another.", "The anisotropy is for 0 K, and includes the dipolar energy. We haven't tested the orbital moments against measurements.", "The remaining notes are on the crystal's structure and ground state.", "r²SCAN puts the magnetic metals Cr, Fe and Co too low in energy beside many of their compounds, so one that has been made can seem unstable, most of all where that element is among its competing phases.", "r²SCAN can give a metal moments that are too large, or that the real one lacks, and can choose the wrong order."], "structure": {"cell": {"a": 2.725, "c": 7.495}, "sites": [["Mo", "1a", 0, 0, 0], ["Fe", "1b", 0, 0, 0.5], ["Al", "2h", 0.5, 0.5, 0.273]], "relaxed_in": "r²SCAN", "starting_structure": "a calculated one from the Alexandria database"}, "values": {"anisotropy_constant_MJ_per_m3": 0.41, "anisotropy_energy_meV_per_magnetic_atom": 0.14, "easy_axis": "c", "direction_is_clear_of_the_k_point_error": true, "orbital_moments_μB": {"spins along c": {"Mo": -0.009, "Fe": 0.047}, "spins along a": {"Mo": -0.006, "Fe": 0.046}}}, "ground_state": {"method": "r²SCAN", "program": "dft", "energy_above_hull_meV_per_atom": 135, "magnetic_order": "antiferromagnetic"}, "notes_on_the_results": {"notes": ["Spin–orbit coupling is added to the collinear state by second variation. In r²SCAN the spin moments within atomic spheres are Mo ±0.43, Fe ±2.24 μB. The magnetic atoms are taken to be those of Fe.", "The easy axis is c. Spins at right angles to it, along a, cost 0.144 meV per magnetic atom more, so K = 0.41 MJ/m³, to within about 0.01 from the k-points and how they are summed.", "In meV per magnetic atom, the energy along a less that along c is made of +0.114 from spin–orbit coupling in second variation with smearing, +0.002 from removing the smearing and +0.027 from the dipolar fields between the atoms (without a sample's shape). Half the change in each element's spin–orbit energy is Mo +0.045, Fe +0.075, Al −0.005. That splits what two elements cause together equally between them, and would add up to the first part if second order were exact.", "Orbital moments are means over a site's atoms, projected on orthogonalised (Löwdin) atomic orbitals, in second variation, and positive where parallel to the atom's spin.", "The dipolar part is summed over the spin density of the run without spin–orbit coupling. It leaves out each atom's field on itself, taking an atom to be all the points that lie nearest to it. With touching spheres as the atoms, it would be +0.025 meV per magnetic atom, in place of +0.027.", "In its projected form, r²SCAN sees the spin density only along the direction that is being tested, so a tilt of the spins away from that direction has no exchange field.", "The finest k-mesh has 3,456 points. The directions' energies are summed on it by tetrahedra, which have no smearing but converge more slowly with the k-mesh. The density, the spin and orbital moments and the elements' shares have a Gaussian smearing of 0.1 eV. The PAW data and the cutoff, of 561 eV, are the defaults of the DFT code."]}, "run_times": {"this_property": ["r²SCAN single point (8 atoms, 432 k-points, spin-polarised): 11 s on 4 vCPUs (Intel Xeon).", "NumPy and SciPy, dipolar sum over the spin density: 2 s on 4 vCPUs (Intel Xeon).", "r²SCAN single point with force-theorem magnetic anisotropy, continued from the converged state (8 atoms, 432 k-points, 3,456-point k-mesh for the non-self-consistent bands, spin-polarised): 2.4 min on 4 vCPUs (Intel Xeon).", "Together these used 10 vCPU-minutes."]}}